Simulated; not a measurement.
{"formula": "HfZrO4", "space_group": "P-1", "property": "a dopant's or impurity's charge states, levels and formation energy", "of": {"defect": "Re on Hf's site"}, "series": ["Guests on Hf's site in HfZrO4 (P-1)", "Re on Hf's site in different crystals"], "results": {"r²SCAN": {"method": {"name": "r²SCAN supercell at one k-point, searched from several starting structures in PBEsol, with more supplied afterwards, corrected for its size, and set against HSE06's band edges, with the energies of the states that are stable or nearly so from a larger supercell of 144 atoms", "program": "VASP 6.6.1 for the supercells and the alignment of the band edges, and our DFT code for the host's permittivities, gap in HSE06 and competing phases, with our own scripts for the search, the relaxations and the size correction", "known_error": "As it's run here, against 33 measured levels of 4d and 5d metals on a site (21 in Si or Ge), this method was 0.18 eV off on average, or 14% of the gap (35% at worst), and mostly too high, where guessing mid-gap is 26% off. Any that it didn't find in the gap (5) count as at its edge. That passed our mark. The tests of the method as it's run here weren't blind: the calculation, and our rules for which values count, were refined after results on those cases had been seen, though nothing was fitted to them. Formation energies were checked only for 8 interstitial 3d metals in Si, and were 0.43 eV (16%) from measured ones on average, and mostly too low.", "formation_energies": "They are VASP's, all lowered by 0.59 eV, which is our DFT code's difference from it on single points at a charge of +1, each with its own elements. That is because VASP's PAW files here are lighter. At a charge of −5 the shifted energy still lies about 0.33 eV below our DFT code's. The codes' difference can change with the guest's valence and bonds, so at another charge most of that shift may not apply."}, "values": {"host_band_gap_in_HSE06_eV": 5.38, "stable_charges": null, "transition_levels": [{"charges": "+3/+2", "above_valence_band_eV": 1.4, "below_conduction_band_eV": 3.98}, {"charges": "+2/+1", "above_valence_band_eV": 1.92, "below_conduction_band_eV": 3.46}, {"charges": "+1/0", "above_valence_band_eV": 2.98, "below_conduction_band_eV": 2.4}, {"charges": "0/-1", "above_valence_band_eV": 4.46, "below_conduction_band_eV": 0.92}, {"charges": "-1/-3", "above_valence_band_eV": null, "below_conduction_band_eV": null}, {"charges": "-3/-4", "above_valence_band_eV": null, "below_conduction_band_eV": null}, {"charges": "-4/-5", "above_valence_band_eV": 4.83, "below_conduction_band_eV": 0.55}], "formation_energy_with_fermi_level_at_valence_band_top_eV": {"+3": -4.94, "+2": -3.54, "+1": -1.62, "0": 1.35, "-1": 5.81, "-2": 10.69, "-3": null, "-4": 19.99, "-5": 24.82}, "formation_energy_with_fermi_level_in_mid_gap_eV": 1.06, "growth_for_these_energies": {"favours_the_defect": "most", "chemical_potentials_from_elements_at_0_K_eV": {"Re": 0.0, "Hf": -6.48}, "in_equilibrium_with": ["solid ReO₂ from the Materials Project", "solid HfO₂ from the Materials Project"]}, "unpaired_electrons": {"+3": 0, "+2": 1, "+1": 2, "0": 3, "-1": 2, "-3": 0, "-4": 1, "-5": 0}, "capture_of_a_carrier": {"charge_before": 0, "captures": "hole", "zero_phonon_line_eV": 2.98, "relaxation_energy_eV": 1.25, "mean_phonon_energy_meV": 51, "huang_rhys_factor": 24.4, "classical_barrier_to_nonradiative_capture_eV": 0.6, "emission_peak_if_radiative_eV": 1.73, "emission_width_at_300_K_eV": 0.68}}, "bader_charges": {"method": "Bader's partition of r²SCAN's density in our DFT code, on VASP's structures and spins, in units of e. They are usually much smaller than formal charges.", "by_the_cell's_charge": {"+3": {"guest": 3.07, "atom_that_it_replaces": 2.73, "nearest_neighbours": [{"element": "O", "count": 7, "mean_charge": -1.16, "in_the_perfect_crystal": -1.36}]}, "+2": {"guest": 2.84, "atom_that_it_replaces": 2.73, "nearest_neighbours": [{"element": "O", "count": 7, "mean_charge": -1.21, "in_the_perfect_crystal": -1.36}]}, "+1": {"guest": 2.59, "atom_that_it_replaces": 2.73, "nearest_neighbours": [{"element": "O", "count": 7, "mean_charge": -1.26, "in_the_perfect_crystal": -1.36}]}, "0": {"guest": 2.28, "atom_that_it_replaces": 2.73, "nearest_neighbours": [{"element": "O", "count": 6, "mean_charge": -1.29, "in_the_perfect_crystal": -1.35}]}, "−1": {"guest": 1.89, "atom_that_it_replaces": 2.73, "nearest_neighbours": [{"element": "O", "count": 6, "mean_charge": -1.3, "in_the_perfect_crystal": -1.35}]}, "−4": {"guest": 0.72, "atom_that_it_replaces": 2.73, "nearest_neighbours": [{"element": "O", "count": 4, "mean_charge": -1.32, "in_the_perfect_crystal": -1.35}]}, "−5": {"guest": 0.42, "atom_that_it_replaces": 2.73, "nearest_neighbours": [{"element": "Zr", "count": 1, "mean_charge": 2.12, "in_the_perfect_crystal": 2.69}, {"element": "O", "count": 4, "mean_charge": -1.32, "in_the_perfect_crystal": -1.35}]}}}, "second_code": {"method": "Our DFT code repeated the stable states in r²SCAN as single points on VASP's structures and spins, with its own PAW files and its own energies of the elements. It then searched each for a lower electronic state, with the spin free and the atoms held. The structures, the band edges, any change in a larger supercell and any hydrogen-like estimate are taken from the first calculation, so those aren't checked.", "levels_above_valence_band": {"(+3/+2)": {"VASP_eV": 1.4, "dft_eV": 1.54, "difference_as_percent_of_the_gap": 2.8}, "(+2/+1)": {"VASP_eV": 1.92, "dft_eV": 2.06, "difference_as_percent_of_the_gap": 2.8}, "(+1/0)": {"VASP_eV": 2.98, "dft_eV": 3.1, "difference_as_percent_of_the_gap": 2.3}, "(0/−1)": {"VASP_eV": 4.46, "dft_eV": 4.58, "difference_as_percent_of_the_gap": 2.2}, "(−4/−5)": {"VASP_eV": 4.83, "dft_eV": 4.89, "difference_as_percent_of_the_gap": 1.2}}, "formation_energy_from_the_elements_in_mid_gap": {"dft_eV": 7.54, "difference_as_percent": -7.3}, "search_by_charge": {"+3": "It found no state more than 0.05 eV lower.", "+2": "It found no state more than 0.05 eV lower.", "+1": "It found no state more than 0.05 eV lower.", "0": "It found no state more than 0.05 eV lower.", "−1": "It found no state more than 0.05 eV lower.", "−4": "It found no state more than 0.05 eV lower.", "−5": "It found no state more than 0.05 eV lower."}}, "g0w0": {"method": "Our DFT code ran G₀W₀ from r²SCAN, without spin–orbit coupling, on the host's own cell, with a k-mesh of 3×3×3, and on the defect's closed shells, with the supercell's 72 sites and one k-point. A closed shell's quasiparticle gives the level with the atoms held, and our own code corrects that for the cell's size, taking its charge as a point. VASP's energy of the relaxation that follows is added where an electron leaves, and subtracted where one arrives. A level that takes several electrons at once is the mean of its steps. These levels weren't converged in the cell's size or checked against measurements, and a d or f level can depend strongly on the functional from which G₀W₀ starts.", "host's_gap_eV": 5.74, "levels": {"(+3/+2)": {"r²SCAN's_level_as_percent_of_HSE06's_gap": 26, "G₀W₀'s_level_above_its_valence_band_eV": 1.33, "as_percent_of_its_gap": 23, "steps": [{"from_charge": 3, "to_charge": 2, "G₀W₀'s_level_with_the_atoms_held_eV": 2.06, "r²SCAN's_relaxation_energy_eV": 0.7, "change_in_a_larger_supercell_eV": -0.04}]}, "(−4/−5)": {"r²SCAN's_level_as_percent_of_HSE06's_gap": 90, "G₀W₀'s_level_above_its_valence_band_eV": 5.0, "as_percent_of_its_gap": 87, "steps": [{"from_charge": -5, "to_charge": -4, "G₀W₀'s_level_with_the_atoms_held_eV": 4.34, "r²SCAN's_relaxation_energy_eV": 0.68, "change_in_a_larger_supercell_eV": -0.02}]}}}}, "HSE06": {"method": {"name": "HSE06 supercell at one k-point, with the atoms relaxed from where r²SCAN left them after a search in PBEsol, and from the structures that were supplied afterwards, and corrected for its size, with r²SCAN's changes of energy in a larger supercell of 144 atoms", "program": "Our DFT code, after the semilocal runs in VASP 6.6.1, with our own scripts for the search, the relaxations and the size correction", "known_error": "As it's run here, against 33 measured levels of 4d and 5d metals on a site (21 in Si or Ge), this method was 0.12 eV off on average, or 10% of the gap (32% at worst), and mostly too high, where guessing mid-gap is 26% off. Any that it didn't find in the gap (6) count as at its edge. That passed our mark. The tests of the method as it's run here weren't blind: the calculation, and our rules for which values count, were refined after results on those cases had been seen, though nothing was fitted to them."}, "values": {"host_band_gap_eV": 5.45, "stable_charges": null, "transition_levels": [{"charges": "+3/+2", "above_valence_band_eV": 1.36, "below_conduction_band_eV": 4.08}, {"charges": "+2/+1", "above_valence_band_eV": 1.93, "below_conduction_band_eV": 3.52}, {"charges": "+1/0", "above_valence_band_eV": 2.97, "below_conduction_band_eV": 2.48}, {"charges": "0/-1", "above_valence_band_eV": 4.62, "below_conduction_band_eV": 0.83}, {"charges": "-1/-4", "above_valence_band_eV": null, "below_conduction_band_eV": null}, {"charges": "-4/-5", "above_valence_band_eV": 5.02, "below_conduction_band_eV": 0.43}], "capture_of_a_carrier": {"charge_before": 0, "captures": "hole", "zero_phonon_line_eV": 2.97, "relaxation_energy_eV": 1.4, "mean_phonon_energy_meV": 57, "huang_rhys_factor": 24.6, "classical_barrier_to_nonradiative_capture_eV": 0.44, "emission_peak_if_radiative_eV": 1.57, "emission_width_at_300_K_eV": 0.74}}}, "DD-RSH-CAM": {"method": {"name": "DD-RSH-CAM supercell at one k-point, with the atoms relaxed from where r²SCAN left them after a search in PBEsol, and from the structures that were supplied afterwards, and corrected for its size, with r²SCAN's changes of energy in a larger supercell of 144 atoms", "program": "Our DFT code, after the semilocal runs in VASP 6.6.1, with our own scripts for the search, the relaxations and the size correction", "known_error": "As it's run here, against 31 measured levels of 4d and 5d metals on a site (21 in Si or Ge), this method was 0.17 eV off on average, or 13% of the gap (32% at worst), and mostly too high, where guessing mid-gap is 25% off. Any that it didn't find in the gap (6) count as at its edge. That passed our mark. It gave no value for 2 more. The tests of the method as it's run here weren't blind: the calculation, and our rules for which values count, were refined after results on those cases had been seen, though nothing was fitted to them."}, "values": {"host_band_gap_eV": 6.53, "stable_charges": null, "transition_levels": [{"charges": "+3/+2", "above_valence_band_eV": 1.86, "below_conduction_band_eV": 4.67}, {"charges": "+2/+1", "above_valence_band_eV": 2.33, "below_conduction_band_eV": 4.19}, {"charges": "+1/0", "above_valence_band_eV": 3.35, "below_conduction_band_eV": 3.18}, {"charges": "0/-1", "above_valence_band_eV": 5.35, "below_conduction_band_eV": 1.17}, {"charges": "-1/-4", "above_valence_band_eV": null, "below_conduction_band_eV": null}, {"charges": "-4/-5", "above_valence_band_eV": 5.8, "below_conduction_band_eV": 0.73}], "capture_of_a_carrier": {"charge_before": 0, "captures": "hole", "zero_phonon_line_eV": 3.35, "relaxation_energy_eV": 1.44, "mean_phonon_energy_meV": 60, "huang_rhys_factor": 23.9, "classical_barrier_to_nonradiative_capture_eV": 0.63, "emission_peak_if_radiative_eV": 1.9, "emission_width_at_300_K_eV": 0.77}}}}, "formation_energy_from_the_elements_in_mid_gap": {"about": "The guest comes from its element at 0 K, and any atom that it replaces returns to its own, so no compound limits their chemical potentials. The Fermi level is in the middle of HSE06's gap, and each method has its own lowest charge there. The elements have r²SCAN's structures and magnetic orders in each method, but for weak moments and moves worth under 0.05 eV, and any change that r²SCAN found in a larger supercell is added in each. Unless it's noted otherwise, the r²SCAN and rev-vdW-DF2 values are VASP's, shifted by our DFT code's difference from it on single points in r²SCAN. The HSE06 value comes from the same code and supercells as its levels, with no dispersion forces. The rev-vdW-DF2 value comes from single points in VASP on r²SCAN's structures and spins, at each charge within 0.5 eV of the lowest in r²SCAN. HSE06's and rev-vdW-DF2's formation energies haven't been checked against measurements. The shift of VASP's values is 0.59 eV downwards.", "r²SCAN": {"program": "VASP, shifted towards our DFT code", "charge": 1, "energy_eV": 7.54}, "HSE06": {"no_value": "It isn't settled in this method."}, "rev-vdW-DF2": {"program": "VASP, shifted towards our DFT code", "charge": 1, "energy_eV": 7.43}, "agreement": {"on_the_sign": "they agree", "spread_eV": 0.11, "spread_as_percent_of_the_mean_size": 1}}, "explaining_quantities": {"about": "These are for the first supercell, and the charges that came out stable, except those whose energy is only an estimate. Each functional relaxes from the last one's structure, and stops once it's predicted to gain under 8 meV more (16 in r²SCAN, after its first step), so distances may be a few hundredths of an Å off its own minimum, or still the last one's. One k-point can split bonds that should be equal, by as much as 6% for a soft centre in a narrow gap, and so a splitting of that size doesn't show a real distortion. A guest's move off its site may be false too. Orbitals are Kohn–Sham ones at the supercell's one k-point, which misses the band edges, and count from that functional's own valence-band top with no correction for the cell's charge, so they aren't transition levels. The nearest atoms needn't all be bonded.", "host_band_edges_on_r²SCAN's_structure_with_the_mean_potentials_aligned": {"r²SCAN": {"valence_band_top_eV": 0.0, "conduction_band_bottom_eV": 4.29}, "HSE06": {"valence_band_top_eV": -0.7, "conduction_band_bottom_eV": 4.68}}, "host_static_permittivity_in_r²SCAN_principal_values": [15.5, 19.6, 21.4], "r²SCAN": {"moments_and_shares": "within VASP's atomic spheres", "nearest_atoms_of_the_replaced_atom_Å": {"O": [2.04, 2.05, 2.13, 2.14, 2.15, 2.23, 2.25]}, "by_charge": {"+3": {"is_settled": false, "no_atom_moved_in_this_functional": true, "nearest_atoms_Å": {"O": [1.83, 1.85, 1.9, 1.97, 2.01, 2.17, 2.18]}, "guest_off_its_site_Å": 0.02, "largest_move_of_a_host_atom_Å": 0.25, "the_cell's_moment_μB": 0, "highest_filled_orbital": {"eV": -0.12, "percent_on_the_guest": 0}, "lowest_empty_orbital": {"eV": 1.33, "percent_on_the_guest": 63}}, "+2": {"is_settled": false, "no_atom_moved_in_this_functional": true, "nearest_atoms_Å": {"O": [1.87, 1.9, 2.0, 2.01, 2.02, 2.16, 2.2]}, "guest_off_its_site_Å": 0.04, "largest_move_of_a_host_atom_Å": 0.18, "the_cell's_moment_μB": 1, "moment_on_the_guest_μB": 0.81, "highest_filled_orbital": {"eV": 1.02, "percent_on_the_guest": 63}, "lowest_empty_orbital": {"eV": 1.76, "percent_on_the_guest": 62}}, "+1": {"is_settled": false, "no_atom_moved_in_this_functional": true, "nearest_atoms_Å": {"O": [1.95, 1.99, 2.02, 2.08, 2.08, 2.14, 2.15]}, "guest_off_its_site_Å": 0.03, "largest_move_of_a_host_atom_Å": 0.12, "the_cell's_moment_μB": 2, "moment_on_the_guest_μB": 1.61, "highest_filled_orbital": {"eV": 1.33, "percent_on_the_guest": 63}, "lowest_empty_orbital": {"eV": 3.08, "percent_on_the_guest": 74}}, "0": {"is_settled": false, "no_atom_moved_in_this_functional": true, "nearest_atoms_Å": {"O": [1.96, 2.01, 2.03, 2.09, 2.13, 2.13, 2.76]}, "guest_off_its_site_Å": 0.23, "largest_move_of_a_host_atom_Å": 0.28, "the_cell's_moment_μB": 3, "moment_on_the_guest_μB": 2.48, "highest_filled_orbital": {"eV": 1.8, "percent_on_the_guest": 70}, "lowest_empty_orbital": {"eV": 3.87, "percent_on_the_guest": 66}}, "-1": {"is_settled": false, "nearest_atoms_Å": {"O": [2.02, 2.03, 2.09, 2.14, 2.19, 2.21, 2.72]}, "guest_off_its_site_Å": 0.21, "largest_move_of_a_host_atom_Å": 0.27, "the_cell's_moment_μB": 2, "moment_on_the_guest_μB": 1.75, "highest_filled_orbital": {"eV": 3.48, "percent_on_the_guest": 73}, "lowest_empty_orbital": {"eV": 4.23, "percent_on_the_guest": 66}}, "-4": {"is_settled": false, "nearest_atoms_Å": {"O": [2.02, 2.07, 2.15, 2.19, 2.77], "Zr": [2.56], "Hf": [2.76]}, "guest_off_its_site_Å": 0.56, "largest_move_of_a_host_atom_Å": 1.82, "the_cell's_moment_μB": 1, "moment_on_the_guest_μB": 0.89, "highest_filled_orbital": {"eV": 2.5, "percent_on_the_guest": 59}, "lowest_empty_orbital": {"eV": 3.7, "percent_on_the_guest": 57}}, "-5": {"is_settled": false, "nearest_atoms_Å": {"O": [2.08, 2.11, 2.18, 2.23, 2.84], "Zr": [2.53], "Hf": [2.65]}, "guest_off_its_site_Å": 0.62, "largest_move_of_a_host_atom_Å": 1.84, "the_cell's_moment_μB": 0, "highest_filled_orbital": {"eV": 3.0, "percent_on_the_guest": 65}, "lowest_empty_orbital": {"eV": 4.54, "percent_on_the_guest": 1}}}}, "HSE06": {"moments_and_shares": "Hirshfeld's and Voronoi's, in our DFT code", "nearest_atoms_of_the_replaced_atom_Å": {"O": [2.05, 2.06, 2.14, 2.14, 2.16, 2.24, 2.25]}, "by_charge": {"+3": {"is_settled": false, "nearest_atoms_Å": {"O": [1.8, 1.83, 1.87, 1.93, 1.99, 2.15, 2.19]}, "guest_off_its_site_Å": 0.03, "largest_move_of_a_host_atom_Å": 0.3, "the_cell's_moment_μB": 0, "highest_filled_orbital": {"eV": -0.13, "percent_on_the_guest": 0}, "lowest_empty_orbital": {"eV": 2.64, "percent_on_the_guest": 52}}, "+2": {"is_settled": false, "nearest_atoms_Å": {"O": [1.84, 1.89, 1.97, 1.99, 1.99, 2.13, 2.21]}, "guest_off_its_site_Å": 0.05, "largest_move_of_a_host_atom_Å": 0.21, "the_cell's_moment_μB": 1, "moment_on_the_guest_μB": 0.75, "highest_filled_orbital": {"eV": 1.06, "percent_on_the_guest": 49}, "lowest_empty_orbital": {"eV": 3.13, "percent_on_the_guest": 52}}, "+1": {"is_settled": false, "nearest_atoms_Å": {"O": [1.94, 1.98, 2.0, 2.06, 2.07, 2.13, 2.13]}, "guest_off_its_site_Å": 0.04, "largest_move_of_a_host_atom_Å": 0.14, "the_cell's_moment_μB": 2, "moment_on_the_guest_μB": 1.51, "highest_filled_orbital": {"eV": 1.43, "percent_on_the_guest": 50}, "lowest_empty_orbital": {"eV": 4.43, "percent_on_the_guest": 58}}, "0": {"is_settled": false, "nearest_atoms_Å": {"O": [1.95, 1.98, 2.03, 2.08, 2.11, 2.13, 2.76]}, "guest_off_its_site_Å": 0.24, "largest_move_of_a_host_atom_Å": 0.28, "the_cell's_moment_μB": 3, "moment_on_the_guest_μB": 2.32, "highest_filled_orbital": {"eV": 1.82, "percent_on_the_guest": 58}, "lowest_empty_orbital": {"eV": 5.17, "percent_on_the_guest": 47}}, "-1": {"is_settled": false, "nearest_atoms_Å": {"O": [2.0, 2.02, 2.1, 2.14, 2.19, 2.21, 2.73]}, "guest_off_its_site_Å": 0.23, "largest_move_of_a_host_atom_Å": 0.27, "the_cell's_moment_μB": 2, "moment_on_the_guest_μB": 1.62, "highest_filled_orbital": {"eV": 3.79, "percent_on_the_guest": 63}, "lowest_empty_orbital": {"eV": 5.64, "percent_on_the_guest": 32}}, "-4": {"is_settled": false, "nearest_atoms_Å": {"O": [2.01, 2.06, 2.13, 2.18, 2.77], "Zr": [2.57], "Hf": [2.76]}, "guest_off_its_site_Å": 0.55, "largest_move_of_a_host_atom_Å": 1.82, "the_cell's_moment_μB": 1, "moment_on_the_guest_μB": 0.85, "highest_filled_orbital": {"eV": 2.98, "percent_on_the_guest": 49}, "lowest_empty_orbital": {"eV": 5.08, "percent_on_the_guest": 37}}, "-5": {"is_settled": false, "nearest_atoms_Å": {"O": [2.07, 2.11, 2.17, 2.22, 2.86], "Zr": [2.51], "Hf": [2.63]}, "guest_off_its_site_Å": 0.63, "largest_move_of_a_host_atom_Å": 1.84, "the_cell's_moment_μB": 0, "highest_filled_orbital": {"eV": 3.38, "percent_on_the_guest": 55}, "lowest_empty_orbital": {"eV": 5.71, "percent_on_the_guest": 1}}}}, "DD-RSH-CAM": {"moments_and_shares": "Hirshfeld's and Voronoi's, in our DFT code", "nearest_atoms_of_the_replaced_atom_Å": {"O": [2.05, 2.06, 2.13, 2.14, 2.15, 2.26, 2.26]}, "by_charge": {"+3": {"is_settled": false, "nearest_atoms_Å": {"O": [1.78, 1.82, 1.84, 1.9, 1.99, 2.17, 2.25]}, "guest_off_its_site_Å": 0.05, "largest_move_of_a_host_atom_Å": 0.33, "the_cell's_moment_μB": 0, "highest_filled_orbital": {"eV": -0.12, "percent_on_the_guest": 0}, "lowest_empty_orbital": {"eV": 3.71, "percent_on_the_guest": 52}}, "+2": {"is_settled": false, "nearest_atoms_Å": {"O": [1.83, 1.88, 1.96, 1.97, 1.98, 2.13, 2.23]}, "guest_off_its_site_Å": 0.05, "largest_move_of_a_host_atom_Å": 0.22, "the_cell's_moment_μB": 1, "moment_on_the_guest_μB": 0.79, "highest_filled_orbital": {"eV": 0.93, "percent_on_the_guest": 48}, "lowest_empty_orbital": {"eV": 4.1, "percent_on_the_guest": 52}}, "+1": {"is_settled": false, "nearest_atoms_Å": {"O": [1.94, 1.98, 1.99, 2.04, 2.07, 2.12, 2.14]}, "guest_off_its_site_Å": 0.04, "largest_move_of_a_host_atom_Å": 0.15, "the_cell's_moment_μB": 2, "moment_on_the_guest_μB": 1.56, "highest_filled_orbital": {"eV": 1.29, "percent_on_the_guest": 49}, "lowest_empty_orbital": {"eV": 5.61, "percent_on_the_guest": 58}}, "0": {"is_settled": false, "nearest_atoms_Å": {"O": [1.95, 1.97, 2.03, 2.08, 2.11, 2.13, 2.77]}, "guest_off_its_site_Å": 0.25, "largest_move_of_a_host_atom_Å": 0.28, "the_cell's_moment_μB": 3, "moment_on_the_guest_μB": 2.38, "highest_filled_orbital": {"eV": 1.66, "percent_on_the_guest": 57}, "lowest_empty_orbital": {"eV": 6.34, "percent_on_the_guest": 42}}, "-1": {"is_settled": false, "nearest_atoms_Å": {"O": [2.0, 2.03, 2.11, 2.14, 2.19, 2.21, 2.74]}, "guest_off_its_site_Å": 0.22, "largest_move_of_a_host_atom_Å": 0.28, "the_cell's_moment_μB": 2, "moment_on_the_guest_μB": 1.66, "highest_filled_orbital": {"eV": 4.01, "percent_on_the_guest": 65}, "lowest_empty_orbital": {"eV": 6.78, "percent_on_the_guest": 9}}, "-4": {"is_settled": false, "nearest_atoms_Å": {"O": [2.02, 2.08, 2.13, 2.2, 2.79], "Zr": [2.56], "Hf": [2.77]}, "guest_off_its_site_Å": 0.55, "largest_move_of_a_host_atom_Å": 1.84, "the_cell's_moment_μB": 1, "moment_on_the_guest_μB": 0.94, "highest_filled_orbital": {"eV": 3.28, "percent_on_the_guest": 50}, "lowest_empty_orbital": {"eV": 6.2, "percent_on_the_guest": 33}}, "-5": {"is_settled": false, "nearest_atoms_Å": {"O": [2.08, 2.12, 2.17, 2.24, 2.87], "Zr": [2.51], "Hf": [2.64]}, "guest_off_its_site_Å": 0.62, "largest_move_of_a_host_atom_Å": 1.86, "the_cell's_moment_μB": 0, "highest_filled_orbital": {"eV": 3.63, "percent_on_the_guest": 57}, "lowest_empty_orbital": {"eV": 6.78, "percent_on_the_guest": 1}}}}}, "structure": {"host": {"relaxed_in": "r²SCAN", "relaxed_by": "our DFT code", "cell": {"a": 5.133, "b": 5.204, "c": 5.312, "alpha": 89.89, "beta": 80.57, "gamma": 89.85}, "sites": [["Hf", "2i", 0.2229, 0.4587, 0.2084], ["Zr", "2i", 0.2246, 0.0427, 0.7095], ["O", "2i", 0.0505, 0.7554, 0.9784], ["O", "2i", 0.052, 0.7403, 0.4782], ["O", "2i", 0.4289, 0.167, 0.3435], ["O", "2i", 0.4318, 0.3345, 0.8447]], "starting_structure": "an ordered model of a disordered alloy, made by putting other elements into a structure from the Materials Project or the Crystallography Open Database and relaxing it with the learned potential PET-OMat"}, "defect_in_r²SCAN": {"supercell_vectors_Å": [[-6.006, 5.199, -5.218], [-6.042, -5.209, -5.214], [-3.35, 0.023, 10.493]], "the_16_nearest_atoms_from_the_guest_by_charge_Å": {"+3, not settled": [["O", 1.07, -1.35, 0.62], ["O", 1.52, 1.03, -0.25], ["O", -0.55, 1.33, 1.24], ["O", -1.47, -1.01, -0.85], ["O", 0.66, -0.55, -1.82], ["O", -1.09, -0.98, 1.6], ["O", -1.05, 1.49, -1.19], ["Hf", 2.49, 0.43, -2.25], ["Zr", -0.45, -2.21, -2.62], ["Zr", 0.4, -2.18, 2.68], ["Zr", -2.25, 2.64, 0.4], ["Hf", -2.7, 0.5, -2.2], ["Zr", -2.29, -2.63, 0.47], ["Hf", -1.82, 0.43, 3.11], ["O", -3.43, 1.14, -0.33], ["O", 2.17, 1.94, 2.3]], "+2, not settled": [["O", 1.08, -1.37, 0.68], ["O", 1.53, 1.1, -0.25], ["O", 0.68, -0.57, -1.79], ["O", -0.55, 1.42, 1.31], ["O", -1.51, -1.02, -0.89], ["O", -1.11, -0.95, 1.59], ["O", -1.08, 1.52, -1.18], ["Hf", 2.47, 0.45, -2.21], ["Zr", -0.47, -2.18, -2.61], ["Zr", 0.4, -2.15, 2.68], ["Zr", -2.23, 2.62, 0.42], ["Zr", -2.29, -2.6, 0.47], ["Hf", -2.7, 0.5, -2.17], ["Hf", -1.8, 0.46, 3.09], ["O", -3.45, 1.14, -0.3], ["O", 1.28, 1.95, -2.88]], "+1, not settled": [["O", 1.63, 1.05, -0.22], ["O", 1.16, -1.45, 0.72], ["O", 0.74, -0.64, -1.77], ["O", -0.56, 1.42, 1.41], ["O", -1.53, -1.07, -0.92], ["O", -1.02, 1.49, -1.14], ["O", -1.08, -0.96, 1.59], ["Hf", 2.5, 0.42, -2.17], ["Zr", -0.44, -2.19, -2.58], ["Zr", -2.19, 2.59, 0.46], ["Zr", 0.46, -2.15, 2.65], ["Hf", -2.66, 0.44, -2.15], ["Zr", -2.23, -2.62, 0.47], ["O", -3.4, 1.1, -0.27], ["Hf", -1.75, 0.45, 3.1], ["O", 1.31, 1.91, -2.86]], "0, not settled": [["O", 1.68, 1.0, -0.1], ["O", 0.71, -0.75, -1.72], ["O", 1.01, -1.52, 0.88], ["O", -1.12, 1.44, -1.02], ["O", -1.63, -1.15, -0.74], ["O", -0.7, 1.25, 1.58], ["O", -1.36, -1.28, 2.02], ["Hf", 2.46, 0.35, -2.02], ["Zr", -0.53, -2.28, -2.41], ["Zr", -2.28, 2.47, 0.65], ["Hf", -2.77, 0.35, -1.99], ["O", 1.23, 1.83, -2.7], ["Zr", -2.29, -2.68, 0.67], ["Zr", 0.33, -2.22, 2.83], ["O", -3.5, 1.0, -0.11], ["O", 3.48, -1.19, -0.79]], "-1, not settled": [["O", 0.73, -0.71, -1.75], ["O", 1.75, 1.03, -0.09], ["O", 1.11, -1.52, 0.92], ["O", -1.13, 1.5, -1.04], ["O", -0.67, 1.31, 1.62], ["O", -1.71, -1.15, -0.81], ["O", -1.32, -1.25, 2.03], ["Hf", 2.48, 0.38, -1.99], ["Zr", -0.5, -2.23, -2.39], ["Hf", -2.71, 0.36, -1.98], ["Zr", -2.23, 2.47, 0.65], ["Zr", -2.23, -2.63, 0.65], ["O", 1.26, 1.87, -2.7], ["Zr", 0.39, -2.19, 2.82], ["O", -3.48, 1.03, -0.1], ["Hf", -1.8, 0.33, 3.27]], "-4, not settled": [["O", 1.62, 1.2, 0.19], ["O", 1.02, -1.33, 1.21], ["O", -1.92, -0.89, -0.39], ["O", -1.17, 1.71, -0.68], ["Zr", -0.47, -1.71, -1.85], ["Hf", 2.11, 0.48, -1.71], ["O", -0.79, 1.72, 2.02], ["O", -1.38, -0.96, 2.34], ["Hf", -2.76, 0.62, -1.67], ["O", 0.65, -0.51, -3.2], ["O", 1.19, 2.16, -2.37], ["Zr", -2.33, -2.39, 1.0], ["O", 3.42, -0.95, -0.48], ["Zr", 0.3, -1.91, 3.15], ["Zr", -2.28, 2.76, 0.97], ["O", -1.22, -3.46, -0.65]], "-5, not settled": [["O", 1.66, 1.22, 0.28], ["O", 1.06, -1.27, 1.29], ["O", -1.97, -0.84, -0.41], ["O", -1.16, 1.78, -0.66], ["Zr", -0.47, -1.69, -1.83], ["Hf", 2.03, 0.49, -1.63], ["O", -0.78, 1.78, 2.07], ["O", -1.36, -0.9, 2.41], ["Hf", -2.72, 0.67, -1.65], ["O", 0.65, -0.47, -3.19], ["Zr", -2.26, -2.29, 1.03], ["O", 1.22, 2.23, -2.34], ["O", 3.46, -0.9, -0.43], ["O", -1.19, -3.43, -0.62], ["Zr", 0.34, -1.85, 3.2], ["Zr", -2.27, 2.81, 1.0]]}}}, "notes": {"on all the methods": ["Charges from +3 to −5 were calculated, in a supercell of 72 atoms whose images lie 9.5 Å apart. There, at one mean-value k-point, away from Γ, VASP relaxed 120 defect structures with PBEsol, and then, with r²SCAN, the best at each charge that the defect held. A relaxation stops, often at its first step in the second functional, once it is predicted to gain under 4 meV more in the first or 8 meV in the second (16 after its first step), and that gain is counted. One that runs out of steps may have up to 50 meV left. The size correction (after Kumagai and Oba) uses a static permittivity of 16 to 21 by axis. Of the structures in PBEsol, 44 began from random distortions, at charges of +3, +2, +1, 0, −1, −2 and −3. Where PBEsol left other forms near the best there, the lowest few were relaxed in r²SCAN too. Last, eleven in PBEsol began from the best structure of a nearby charge. That stage, with its finds carried to nearby charges, lowered the first supercell's own state by 0.11 eV at −2. Since the first supercell's size can decide between close structures, two more of them, at a charge of −3, were relaxed in r²SCAN in a larger one too. No clearly lower state came of that. After all that, two more structures were supplied, since other runs of ours suggested a lower state or a further stable charge. At −5 there was one that we had relaxed from the same defect's structure in a like crystal. At −4 there was one that we had relaxed from the structure that was supplied at the next charge. Each was relaxed in r²SCAN in the first supercell and, if it was sound there, in the larger one, which decides. At −4 and −5 it gave the only state that the defect holds by itself in r²SCAN. This study's search in PBEsol hadn't reached −4 and −5.", "Only the nearest neighbours are listed, so longer bonds may be left out.", "Every value leaves out spin–orbit coupling, which in r²SCAN hardly changes the host's gap. It is strong in the 5d shell of Re, so any level or spin that involves that shell is less sure.", "The host was relaxed with its symmetry kept. On a coarser k-mesh that both codes took, VASP's gap with the supercell's PAW files differs from our DFT code's in HSE06 by −0.027 eV (−0.5%), and in DD-RSH-CAM by −0.047 eV (−0.7%). The conduction-band bottom is set by our DFT code's gap, so depths below it from VASP's cells would change by as much against VASP's own.", "DD-RSH-CAM's share of exact exchange comes from the electronic permittivity in r²SCAN, and wasn't made self-consistent. Fitted to the screening in the random-phase approximation on r²SCAN's bands, its inverse range is 1.49 Å⁻¹.", "The search can still miss a lower structure. In 91 settled defects of a random sample, twelve further random starting structures at each charge that they held lowered the least energy at some Fermi level by over 0.1 eV in 11, in r²SCAN's first supercell. The median of those falls was 0.4 eV (17% of the gap), and the largest 1.9 eV. Counting unstable charges too, 27 of 424 states fell by over 0.1 eV. This record's values include no such further random structures.", "At a charge of −2, the stage with random starts replaced the search's earlier state, for a gain of under 0.5 eV. That earlier state didn't go on to any larger supercell or hybrid, where it could be the lower. ", "To scale any error here, 0.1 eV is 1.9% of this crystal's gap in HSE06. The tests and other runs of ours that the methods' notes cite mostly used earlier builds of the programs."], "on r²SCAN": ["Aligned by the mean electrostatic potential, HSE06's valence-band top lies 0.70 eV below r²SCAN's, and its conduction-band bottom 0.39 eV above r²SCAN's, whose gap is 4.29 eV with the supercell's settings. Unless it is said below, a deep level stays put while those edges move, so its depth changes by that edge's shift.", "With r²SCAN, VASP also relaxed the states that are stable or nearly so in a larger supercell, of 144 atoms whose images lie 12.4 Å apart, and corrected them likewise. That changed their energies by +0.07 eV at +3, +0.03 eV at +2, +0.01 eV at +1, +0.02 eV at 0, +0.03 eV at −1, +0.06 eV at −2, +0.15 eV at −3, +0.02 eV at −4 and 0.00 eV at −5. The results include those changes, while the structures and the relaxation that follows a capture are the first cell's. Any other charge takes the change of the nearest one that was repeated. Counting from the valence-band top, the first cell alone gave (+3/+2) at 1.43 eV; (+2/+1) at 1.94 eV; (+1/0) at 2.96 eV; (0/−1) at 4.44 eV; (−1/−4) at 4.73 eV; (−4/−5) at 4.85 eV. Not all of that is settled.", "At a charge of +3, it has 7 O at 1.83 to 2.18 Å, where Hf had 7 O at 2.04 to 2.25 Å. At a charge of +2, with one unpaired electron and 84% of the atoms' spin on one Re, it has 7 O at 1.87 to 2.20 Å, where Hf had 7 O at 2.04 to 2.25 Å. At a charge of +1, with two unpaired electrons and 84% of the atoms' spin on one Re, it has 7 O at 1.95 to 2.15 Å, where Hf had 7 O at 2.04 to 2.25 Å. At a charge of 0, with three unpaired electrons and 86% of the atoms' spin on one Re, it has 6 O at 1.96 to 2.13 Å, where Hf had 7 O at 2.04 to 2.25 Å (of which 1 O is now 2.76 Å away). At a charge of −1, with two unpaired electrons and 89% of the atoms' spin on one Re, it has 6 O at 2.02 to 2.21 Å, where Hf had 7 O at 2.04 to 2.25 Å (of which 1 O is now 2.72 Å away).", "At a charge of −3 it or the atoms near it can rearrange, but the best such structure that was found misses being stable by 0.16 eV where it comes nearest: it has 5 O at 2.05 to 2.18 Å, where Hf had 7 O at 2.04 to 2.25 Å (of which 2 O are now 2.80 to 3.01 Å away), and lies 0.7 Å off the site, and one O atom has moved 1.0 Å off its site.", "At a charge of 0 the defect can capture a hole from the valence-band top, which frees 2.98 eV. The atoms then move, by 3.9 amu^½ Å in mass-weighted distance, and give 1.25 eV to phonons, so the emission peaks at 1.73 eV. Of that relaxation, 0.32 eV is the correction for the cell's size, mostly for the ions' polarisation beyond it. The motion and its forces are only those within the cell. By the forces that set off that motion, the phonons' mean energy is 51 meV, and so the Huang–Rhys factor is 24. That makes the band 0.60 eV wide at half its height in the cold, and 0.68 eV at 300 K. The two states' parabolas cross 0.60 eV up, which is the classical barrier to capture without light. Any error in HSE06's gap passes into these energies. Stiff modes rule the phonons' mean energy, so the Huang–Rhys factor is a lower bound. This isn't the light of a transition within Re's own d or f shells, which wasn't calculated. The hole is taken from its band's edge, though by this method it first traps itself in this crystal, by 0.35 eV, which would lower the zero-phonon line by as much. In our tests of an earlier version of this method in GaN, emission peaks were 0.15 to 0.9 eV too low, or 4 to 26% of its gap.", "Where Re has a partly filled d or f shell, its levels are less sure, since r²SCAN misplaces such a shell. At a charge of −5 the correction for the cell's size is 1.8 eV. It takes the charge as a point, and hasn't been tested here at so high a charge, so what rests on that state is less sure than usual. The study stops at a charge of −5, though the defect may have room for more electrons. So a level may be missing, and the formation energy too high where the Fermi level is high.", "The closed shell at a charge of −3 came out unstable beside a stable open one, from whose structure it may not have been started. So a lower form or spin of it may have been missed, and its energy and levels aren't settled.", "These numbers aren't settled, and are only for information. The charges that came out stable are +3, +2, +1, 0, −1, −4 and −5. With the Fermi level at the valence-band top, the formation energy came out at 15.42 eV at a charge of −3. Counted from the valence-band top, the runs put the level (−1/−4) at 4.73 eV.", "O₂ is taken as no richer than at 1000 K and 1 bar, and all else is at 0 K. With the Fermi level less than 1.77 eV above the valence-band top, or less than 0.41 eV below the conduction-band bottom, its energy is below zero, so it would form until it had pushed the Fermi level back.", "The size correction reaches 1.8 eV in the first supercell, so the energy at a charge of −5 is less sure. Its structure at a charge of −4 and −5 isn't described here, and may differ by bonds that are broken or made. HSE06 often makes so wide a gap too narrow, by a few tenths of an eV or, in the widest, by over 2 eV, so levels may lie further from one edge or both than is given, and one just inside the true gap may be missed. The edges' error also passes into the formation energies of charged states, and of those with a shallow or localised carrier.", "The chemical potentials rest on energies at 0 K in r²SCAN, by our DFT code, of the elements, the host and any competing phases, each relaxed within its symmetry and searched for lower magnetic states in small cells. Those phases were picked from lists of known and predicted crystals by earlier calculations and learned potentials' estimates, so one may have been missed. Unmeasured cells that seem to be only the host with a little of the guest weren't counted.", "The formation energy depends only on the difference between the two chemical potentials, and other pairs may give the same."], "on HSE06": ["Our DFT code then relaxed the perfect cell and ten of the defect's structures in HSE06, on the same lattice. The perfect cell's atoms moved by up to 0.02 Å, which gained 0.10 eV, and the defect's structures were given the same moves beforehand. The valence-band top and the gap of 5.45 eV are HSE06's by our DFT code for the crystal's own cell, whose atoms were relaxed likewise, but on a k-mesh and with its symmetry kept. That widened the gap by 0.07 eV.", "The study in r²SCAN has these doubts. The closed shell at a charge of −3 came out unstable beside a stable open one, from whose structure it may not have been started. So a lower form or spin of it may have been missed, and its energy and levels aren't settled. The hybrid started only from what was supplied, and from that study's structures, so a level beside a charge of −3 isn't settled here either.", "At each structure's end our DFT code searched for a lower electronic state, with the net spin free. The atoms were held in that search, so it can miss a state that is lower only once they have moved. For the states that count it found none more than 0.03 eV lower.", "Last, this hybrid relaxed the defect straight from each supplied structure. At −4 and −5 that gave the state that counts, whose gain on relaxing is from there.", "With r²SCAN, VASP also relaxed the states that are stable or nearly so in a larger supercell, of 144 atoms whose images lie 12.4 Å apart, and corrected them likewise. That changed their energies by +0.07 eV at +3, +0.03 eV at +2, +0.01 eV at +1, +0.02 eV at 0, +0.03 eV at −1, +0.06 eV at −2, +0.15 eV at −3, +0.02 eV at −4 and 0.00 eV at −5. HSE06 wasn't run in that cell, and its energies at those charges are given the same changes. Any other charge takes the change of the nearest one that was repeated.", "As the Fermi level rises through the gap, the defect's charge seems to go from +3 to +2, then +1, then 0, then −1, then −4, then −5. (+3/+2) lies 1.36 eV above the valence-band top and 4.08 eV below the conduction-band bottom. (+2/+1) lies 1.93 eV above the valence-band top and 3.52 eV below the conduction-band bottom. (+1/0) lies 2.97 eV above the valence-band top and 2.48 eV below the conduction-band bottom. (0/−1) lies 4.62 eV above the valence-band top and 0.83 eV below the conduction-band bottom. (−1/−4) isn't settled, and came out 4.94 eV above the valence-band top and 0.51 eV below the conduction-band bottom. It takes more than one electron at once (negative U), and there the charge −2 lies 0.25 eV higher and −3 lies 0.18 eV higher. (−4/−5) lies 5.02 eV above the valence-band top and 0.43 eV below the conduction-band bottom.", "Counting from the valence-band top, the study from r²SCAN's energies, in HSE06's gap of 5.38 eV on r²SCAN's structure, has (+3/+2) at 1.39 eV; (+2/+1) at 1.92 eV; (+1/0) at 2.98 eV; (0/−1) at 4.46 eV; (−1/−4) at 4.73 eV; (−4/−5) at 4.83 eV. Not all of that study's levels are settled.", "At a charge of +3, it has 7 O at 1.80 to 2.19 Å, where Hf had 7 O at 2.05 to 2.25 Å. At a charge of +2, with one unpaired electron and 75% of the atoms' spin on one Re, it has 7 O at 1.84 to 2.21 Å, where Hf had 7 O at 2.05 to 2.25 Å. At a charge of +1, with two unpaired electrons and 76% of the atoms' spin on one Re, it has 7 O at 1.94 to 2.13 Å, where Hf had 7 O at 2.05 to 2.25 Å. At a charge of 0, with three unpaired electrons and 77% of the atoms' spin on one Re, it has 6 O at 1.95 to 2.13 Å, where Hf had 7 O at 2.05 to 2.25 Å (of which 1 O is now 2.76 Å away). At a charge of −1, with two unpaired electrons and 81% of the atoms' spin on one Re, it has 6 O at 2.00 to 2.21 Å, where Hf had 7 O at 2.05 to 2.25 Å (of which 1 O is now 2.73 Å away).", "At a charge of −3 it can rearrange, but the best such structure that was found misses being stable by 0.18 eV where it comes nearest: it has 5 O at 2.03 to 2.17 Å, where Hf had 7 O at 2.05 to 2.25 Å (of which 2 O are now 2.80 to 3.01 Å away), and lies 0.7 Å off the site, and one O atom has moved 0.9 Å off its site.", "The defect's own relaxation in HSE06 gained 0.14 eV at +3, 0.07 eV at +2, 0.03 eV at +1, 0.02 eV at 0, 0.01 eV at −1, 0.02 eV at −2, 0.02 eV at −3, 0.03 eV at −4 and 0.02 eV at −5.", "At a charge of 0 the defect can capture a hole from the valence-band top, which frees 2.97 eV. The atoms then move, by 4.1 amu^½ Å in mass-weighted distance, and give 1.40 eV to phonons, so the emission peaks at 1.57 eV. Of that relaxation, 0.34 eV is the correction for the cell's size, mostly for the ions' polarisation beyond it. The motion and its forces are only those within the cell. By the forces that set off that motion, the phonons' mean energy is 57 meV, and so the Huang–Rhys factor is 25. That makes the band 0.66 eV wide at half its height in the cold, and 0.74 eV at 300 K. The two states' parabolas cross 0.44 eV up, which is the classical barrier to capture without light. Any error in HSE06's gap passes into these energies. Stiff modes rule the phonons' mean energy, so the Huang–Rhys factor is a lower bound. This isn't the light of a transition within Re's own d or f shells, which wasn't calculated. This hybrid's light, as it's calculated here, wasn't checked against measurement.", "Where Re has a partly filled d or f shell, its levels are less sure, since its starting structures and spins come mostly from semilocal functionals, and a hybrid too can misplace such a shell. At a charge of −5 the correction for the cell's size is 2.2 eV. It takes the charge as a point, and hasn't been tested here at so high a charge, so what rests on that state is less sure than usual. The study stops at a charge of −5, though the defect may have room for more electrons. So a level may be missing where the Fermi level is high.", "HSE06 often makes so wide a gap too narrow, by a few tenths of an eV or, in the widest, by over 2 eV, so levels may lie further from one edge or both than is given, and one just inside the true gap may be missed."], "on DD-RSH-CAM": ["Our DFT code then relaxed the perfect cell and ten of the defect's structures in DD-RSH-CAM, on the same lattice. The perfect cell's atoms moved by up to 0.06 Å, which gained 0.20 eV, and the defect's structures were given the same moves beforehand. The valence-band top and the gap of 6.53 eV are DD-RSH-CAM's by our DFT code for the crystal's own cell, whose atoms were relaxed likewise, but on a k-mesh and with its symmetry kept. That widened the gap by 0.14 eV. DD-RSH-CAM's share of exact exchange falls from 100% at short range to 21% at long range, which is the inverse of the crystal's electronic permittivity, and is half way between at 0.3 Å. Where a band edge is made of d levels whose shell isn't full, DD-RSH-CAM's gap can be far too wide: by 1 to 3 eV in the monoxides from MnO to NiO (Liu et al., 2020, J. Phys.: Condens. Matter 32, 015502). In our tests it is 0.7 eV too wide in TiO₂, whose shell is empty, and in LiCoO₂, whose cobalt has no moment, it is 6.5 eV where HSE06 gives 4.2.", "The study in r²SCAN has these doubts. The closed shell at a charge of −3 came out unstable beside a stable open one, from whose structure it may not have been started. So a lower form or spin of it may have been missed, and its energy and levels aren't settled. The hybrid started only from what was supplied, and from that study's structures, so a level beside a charge of −3 isn't settled here either.", "At each structure's end our DFT code searched for a lower electronic state, with the net spin free. The atoms were held in that search, so it can miss a state that is lower only once they have moved. For the states that count it found none more than 0.03 eV lower.", "Last, this hybrid relaxed the defect straight from each supplied structure. At −4 and −5 that gave the state that counts, whose gain on relaxing is from there.", "With r²SCAN, VASP also relaxed the states that are stable or nearly so in a larger supercell, of 144 atoms whose images lie 12.4 Å apart, and corrected them likewise. That changed their energies by +0.07 eV at +3, +0.03 eV at +2, +0.01 eV at +1, +0.02 eV at 0, +0.03 eV at −1, +0.06 eV at −2, +0.15 eV at −3, +0.02 eV at −4 and 0.00 eV at −5. DD-RSH-CAM wasn't run in that cell, and its energies at those charges are given the same changes. Any other charge takes the change of the nearest one that was repeated.", "As the Fermi level rises through the gap, the defect's charge seems to go from +3 to +2, then +1, then 0, then −1, then −4, then −5. (+3/+2) lies 1.86 eV above the valence-band top and 4.67 eV below the conduction-band bottom. (+2/+1) lies 2.33 eV above the valence-band top and 4.19 eV below the conduction-band bottom. (+1/0) lies 3.35 eV above the valence-band top and 3.18 eV below the conduction-band bottom. (0/−1) lies 5.35 eV above the valence-band top and 1.17 eV below the conduction-band bottom. (−1/−4) isn't settled, and came out 5.76 eV above the valence-band top and 0.77 eV below the conduction-band bottom. It takes more than one electron at once (negative U), and there the charge −2 lies 0.31 eV higher and −3 lies 0.25 eV higher. (−4/−5) lies 5.80 eV above the valence-band top and 0.73 eV below the conduction-band bottom.", "Counting from the valence-band top, the study from r²SCAN's energies, in HSE06's gap of 5.4 eV, has (+3/+2) at 1.39 eV; (+2/+1) at 1.92 eV; (+1/0) at 2.98 eV; (0/−1) at 4.46 eV; (−1/−4) at 4.73 eV; (−4/−5) at 4.83 eV. That puts (+3/+2) 3.98 eV, (+2/+1) 3.46 eV, (+1/0) 2.40 eV, (0/−1) 0.92 eV, (−1/−4) 0.65 eV and (−4/−5) 0.55 eV below HSE06's conduction-band bottom. Not all of that study's levels are settled.", "At a charge of +3, it has 7 O at 1.78 to 2.25 Å, where Hf had 7 O at 2.05 to 2.26 Å. At a charge of +2, with one unpaired electron and 79% of the atoms' spin on one Re, it has 7 O at 1.83 to 2.23 Å, where Hf had 7 O at 2.05 to 2.26 Å. At a charge of +1, with two unpaired electrons and 78% of the atoms' spin on one Re, it has 7 O at 1.94 to 2.14 Å, where Hf had 7 O at 2.05 to 2.26 Å. At a charge of 0, with three unpaired electrons and 79% of the atoms' spin on one Re, it has 6 O at 1.95 to 2.13 Å, where Hf had 7 O at 2.05 to 2.26 Å (of which 1 O is now 2.77 Å away). At a charge of −1, with two unpaired electrons and 83% of the atoms' spin on one Re, it has 6 O at 2.00 to 2.21 Å, where Hf had 7 O at 2.05 to 2.26 Å (of which 1 O is now 2.74 Å away).", "At a charge of −3 it can rearrange, but the best such structure that was found misses being stable by 0.25 eV where it comes nearest: it has 5 O at 2.04 to 2.16 Å, where Hf had 7 O at 2.05 to 2.26 Å (of which 2 O are now 2.82 to 3.02 Å away), and lies 0.6 Å off the site, and one O atom has moved 0.9 Å off its site.", "The defect's own relaxation in DD-RSH-CAM gained 0.27 eV at +3, 0.12 eV at +2, 0.04 eV at +1, 0.02 eV at 0, 0.02 eV at −1, 0.04 eV at −2, 0.06 eV at −3, 0.08 eV at −4 and 0.07 eV at −5.", "At a charge of 0 the defect can capture a hole from the valence-band top, which frees 3.35 eV. The atoms then move, by 4.1 amu^½ Å in mass-weighted distance, and give 1.44 eV to phonons, so the emission peaks at 1.90 eV. Of that relaxation, 0.36 eV is the correction for the cell's size, mostly for the ions' polarisation beyond it. The motion and its forces are only those within the cell. By the forces that set off that motion, the phonons' mean energy is 60 meV, and so the Huang–Rhys factor is 24. That makes the band 0.69 eV wide at half its height in the cold, and 0.77 eV at 300 K. The two states' parabolas cross 0.63 eV up, which is the classical barrier to capture without light. Any error in DD-RSH-CAM's gap passes into these energies. Stiff modes rule the phonons' mean energy, so the Huang–Rhys factor is a lower bound. This isn't the light of a transition within Re's own d or f shells, which wasn't calculated. This hybrid's light, as it's calculated here, wasn't checked against measurement.", "Where Re has a partly filled d or f shell, its levels are less sure, since its starting structures and spins come mostly from semilocal functionals, and a hybrid too can misplace such a shell. At a charge of −5 the correction for the cell's size is 2.2 eV. It takes the charge as a point, and hasn't been tested here at so high a charge, so what rests on that state is less sure than usual. The study stops at a charge of −5, though the defect may have room for more electrons. So a level may be missing where the Fermi level is high."]}, "run_times": ["HSE06 single point, with a search for lower states, in our DFT code, 2 runs (72 atoms): 518 to 1,047 s each on 8 vCPUs (AMD EPYC).", "HSE06 relaxation, with a search for lower states, in our DFT code, 9 runs (72 atoms): 307 to 2,128 s each on 8 vCPUs (AMD EPYC, Intel Xeon).", "HSE06 band edges of the host in our DFT code (12 atoms): 26 s on 16 vCPUs (AMD EPYC).", "HSE06 relaxation of the host's own cell in our DFT code (12 atoms): 180 s on 8 vCPUs (Intel Xeon).", "HSE06 band edges of the host in our DFT code (12 atoms): 40 s on 8 vCPUs (AMD EPYC).", "DD-RSH-CAM single point, with a search for lower states, in our DFT code, 2 runs (72 atoms): 738 to 2,757 s each on 8 vCPUs (AMD EPYC, Intel Xeon).", "DD-RSH-CAM relaxation, with a search for lower states, in our DFT code, 9 runs (72 atoms): 609 to 3,830 s each on 8 vCPUs (AMD EPYC, Intel Xeon).", "DD-RSH-CAM band edges of the host in our DFT code (12 atoms): 32 s on 16 vCPUs (AMD EPYC).", "DD-RSH-CAM relaxation of the host's own cell in our DFT code (12 atoms): 278 s on 8 vCPUs (Intel Xeon).", "DD-RSH-CAM band edges of the host in our DFT code (12 atoms): 132 s on 8 vCPUs (AMD EPYC).", "HSE06 relaxation, with a search for lower states, in our DFT code, 2 runs (72 atoms): 25 to 26 s each on one H100.", "DD-RSH-CAM relaxation, with a search for lower states, in our DFT code, 2 runs (72 atoms): 40 to 48 s each on one H100.", "HSE06 single point of a reference in our DFT code, 2 runs (2 atoms): 48 to 61 s each on 8 vCPUs (AMD EPYC).", "r²SCAN single point, with a search for lower states, in our DFT code, 8 runs (72 atoms): 38 to 278 s each on 8 vCPUs (AMD EPYC, AMD EPYC 9755, Intel Xeon).", "r²SCAN single point of a reference in our DFT code, 2 runs (2 atoms): 6 to 7 s each on 8 vCPUs (AMD EPYC).", "G₀W₀ of the host in our DFT code (12 atoms): 14 s on 16 vCPUs (AMD EPYC).", "G₀W₀ of a doped supercell in our DFT code, 2 runs (72 atoms): 51 to 63 s each on 16 vCPUs (AMD EPYC)."]}